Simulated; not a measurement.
{"formula": "CeCr2IO8", "space_group": "Cmmm", "property": "relaxed structure and formation energy", "method": {"name": "r²SCAN", "program": "dft", "known_error": "On oxides and halides in our tests, it missed measured formation enthalpies by 0.07 eV per atom and volumes by 1% on average. Its competing phases and elements may have used any of our builds. Put on one zero, their energies agreed within 0.13 meV per atom in nine of ten, but about one magnetic run in fifty ended in another state."}, "notes": ["A learned potential took the relaxation's first steps, and DFT finished it. No distortion of lower symmetry was looked for, except any that an order of spins or orbitals brings, so the crystal may be unstable against one.", "The values with spin–orbit coupling rest on a further run, with no atom moved and the spins started along c. All the others leave it out.", "The hull is built from a list of measured and predicted phases of these elements, in the same method. Most of those were relaxed by a learned potential and then loosely by DFT, which in a few left the potential's cell as it was.", "In our tests the cohesive energies of 22 transition metals missed by 0.4 eV per atom on average, and a compound carries its elements' errors in proportion.", "The states at the Fermi level are averaged over about 0.1 eV.", "A label such as O1 counts that element's sites, in the structure's order.", "Our list of phases has no other structure of this formula, so none was compared.", "r²SCAN leaves the 4f electron of trivalent Ce at the Fermi level, which can make an insulator a metal. A partly filled 4f shell has several states in r²SCAN, and a calculation can end in one that is up to 0.1 eV per atom above the lowest.", "Without a U, r²SCAN can turn an insulating oxide or halide with moments into a metal.", "r²SCAN can give a metal moments that are too large, or that the real one lacks, and can choose the wrong order."], "caution": "Some of these results are doubtful; see the notes after them.", "structure": {"cell": {"a": 6.591, "b": 6.571, "c": 6.601}, "sites": [["Ce", "2a", 0, 0, 0], ["Cr", "4l", 0, 0.5, 0.2549], ["I", "2d", 0, 0, 0.5], ["O", "4g", 0.3244, 0, 0], ["O", "4h", 0.308, 0, 0.5], ["O", "8n", 0, 0.2021, 0.2769]], "relaxed_in": "r²SCAN", "before_relaxation": {"source": "a calculated one from the Alexandria database", "space_group": "Cmmm", "cell": {"a": 6.666, "b": 6.69, "c": 6.68}, "sites": [["Ce", "2a", 0, 0, 0], ["Cr", "4l", 0, 0.5, 0.2541], ["I", "2d", 0, 0, 0.5], ["O", "4g", 0.3221, 0, 0], ["O", "4h", 0.3056, 0, 0.5], ["O", "8n", 0, 0.1989, 0.2767]]}}, "values": {"formation_energy_eV_per_atom": -1.841, "energy_above_hull_meV_per_atom": 244, "cohesive_energy_eV_per_atom": 4.75, "band_gap_eV": 0.0, "states_at_fermi_level_per_eV_per_atom": 0.16, "unenhanced_sommerfeld_coefficient_mJ_per_K2_per_mol_of_atoms": 0.38, "density_g_per_cm3": 5.8, "volume_Å3_per_atom": 11.91, "magnetic_order": "antiferromagnetic", "kind_of_order_is_decided_in_this_method": false, "net_moment_μB_per_formula_unit": 0.0, "formation_energy_with_spin_orbit_eV_per_atom": -1.835, "band_gap_with_spin_orbit_eV": 0.0, "states_at_fermi_level_with_spin_orbit_per_eV_per_atom": 0.16, "dimensions_of_bonding": 3, "is_polar": false, "nearest_neighbours_Å": {"Cr–O": 1.96, "I–O": 1.98, "Ce–O": 2.14}, "neighbours": {"Ce": "6 O (2 at 2.14 and 4 at 2.26 Å) [CeO₆ octahedron, angles 72 to 108°]", "Cr": "6 O (2 at 1.96, 2 at 2.04 and 2 at 2.05 Å) [CrO₆ octahedron, angles 69 to 107°]", "I": "6 O (4 at 1.98 and 2 at 2.03 Å) [IO₆ octahedron, angles 84 to 96°]", "O1": "2 Cr at 2.04 Å and 1 Ce at 2.14 Å", "O2": "1 I at 2.03 Å and 2 Cr at 2.05 Å", "O3": "1 Cr at 1.96 Å, 1 I at 1.98 Å (Cr–O–I 136°) and 1 Ce at 2.26 Å"}, "shortest_distances_of_other_pairs_Å": {"Cr–Cr": 3.24, "Ce–Cr": 3.69}, "lowest_mixture_of_other_formulas": [{"formula": "CrO2", "space_group": "P4_2/mnm", "share_of_atoms": 0.5, "formation_energy_eV_per_atom": -2.185, "structure_is_from": "the Materials Project"}, {"formula": "Ce2O(IO3)6", "space_group": "Pnma", "share_of_atoms": 0.3, "formation_energy_eV_per_atom": -1.037}, {"formula": "CeO2", "space_group": "Fm-3m", "share_of_atoms": 0.183, "formation_energy_eV_per_atom": -3.718, "structure_is_from": "the Materials Project"}, {"formula": "I2", "share_of_atoms": 0.017}], "energy_above_that_mixture_meV_per_atom": 244}, "notes_on_the_results": {"notes": ["Through its 6 O, Ce shares edges with 2 I, and corners with 8 Cr. Through its 6 O, Cr shares edges with 2 Cr, and corners with 4 Ce and 4 I. Through its 6 O, I shares edges with 2 Ce, and corners with 8 Cr.", "The formation energy is relative to fcc Ce, antiferromagnetic bcc Cr, solid I₂ and O₂ molecules.", "The magnetic order is undecided, since the lowest states are too close to rank with confidence.", "Its Fermi level lies about 0.6 eV below a gap of about 0.6 eV, with 2 holes between them for every 24 atoms."]}, "run_times": {"relaxation_and_ground_state": ["The learned potential PET-OMat, first guess at the structure, which DFT may not use (12 atoms): 8 s on 4 vCPUs (AMD EPYC).", "r²SCAN single point, 7 runs (12 atoms): from 7 s (72 k-points, spin-polarised) to 30 s (256 k-points, spin-polarised, light settings) on 4 vCPUs, summing to 1.9 min.", "r²SCAN single point, 15 runs (spin-polarised): from 10 s (24 atoms, 75 k-points, light settings) to 41 s (24 atoms, 384 k-points) on 16 vCPUs, summing to 5.2 min.", "r²SCAN relaxation, 3 runs (spin-polarised): from 13 s (12 atoms, 256 k-points, 6 steps) to 80 s (24 atoms, 384 k-points, 5 steps) on 16 vCPUs (AMD EPYC), summing to 1.9 min.", "r²SCAN single point with band energies (24 atoms, 384 k-points, bands at 166 k-points, spin-polarised): 54 s on 16 vCPUs (AMD EPYC).", "r²SCAN single point with density of states (24 atoms, 147 k-points, 1,176-point k-mesh for the density of states, spin-polarised): 32 s on 16 vCPUs (AMD EPYC).", "r²SCAN+SOC single point with density of states (24 atoms, 147 k-points, 1,176-point k-mesh for the density of states): 2.5 min on 16 vCPUs (AMD EPYC).", "Together these used 3.1 vCPU-hours."]}}